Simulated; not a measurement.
{"material": "amorphous SiO₂/largely crystalline HfO₂ with an oxide layer of Yb", "family": "dipole layers between amorphous silica and largely crystalline hafnia", "design": {"dopant": "Yb", "codopant": null, "share": 50}, "added_cations_1e14_per_cm2": {"Yb": 7.26}, "method": "Learned potentials made this structure. NEP89 quenched the two films, and PET-MAD relaxed them, and then, with every mass set to 25 u, melted the middle of the stack at 5000 K, held it at 3200 K for 4.5 ps, cooled it to 1400 K in 9 ps and then to 100 K, and relaxed it. r²SCAN in VASP at 420 eV (PAW, Γ point, dipole correction) then relaxed it for up to 12 steps, towards 0.12 eV/Å. Atoms tagged 0 stayed where the potentials put them, and those tagged 2 moved as one body. A threshold shift is the vacuum step of a blank, which is the same stack with a layer of HfO₂, less this stack's. The learned potential is poor for open 4f shells, so it melted Lu in place of Yb, and only the DFT relaxation tells the two apart. There Yb is trivalent, with its 4f electrons held in the core, so their levels are left out of the gap. Our DFT code has no PAW file of Eu, Gd or Yb with 4f in the core, so VASP calculated these cells. The undoped ones are our DFT code's.", "check_against_measurements": "This method missed its check: for six elements, differences between mean shifts were 0.32 V off, where 0.25 was allowed and predicting no change gives 0.44. That supports a large change's direction, and not its size. The other quantities are unchecked. No measured shift was compared for Yb.", "limits": "There is no silicon channel, gate metal or fixed charge, and the layer was put at the interface by hand. The potentials have no explicit long-range electrostatics. PET-MAD's energies favour large dipoles more than r²SCAN's do, so it probably exaggerates differences between layers. The slab's free faces can set its gap. The melt's height is fixed by an assumed volume for each oxide, which the added thickness mostly repeats.", "note": "This is one small glass. Its step scatters from glass to glass by 0.6 to 1.2 V, depending on the layer, so only the mean of many is a prediction. A state's shares are of its weight inside VASP's PAW spheres, and another division would give other shares.", "zero_of_the_shifts": "The blank only adds HfO₂ to HfO₂, which should shift nothing, yet its vacuum step lies 0.26 ± 0.05 V from that of the stack with no layer, for an unknown cause. So the zero of these shifts is unsure by about that much, and those from the blank were mostly more negative than the measured ones.", "threshold_shift_of_all_cells_V": {"mean": -0.272, "standard_error": 0.088, "cells": 127, "mean_from_the_stack_with_no_layer": -0.004}, "r2SCAN": {"vacuum_step_hafnia_less_silica_eV": -1.915, "slab_gap_eV": 3.585, "highest_filled_state_shares": {"O": 0.97, "Si": 0.01, "Hf": 0.0, "Yb": 0.02}, "lowest_empty_state_shares": {"O": 0.13, "Si": 0.0, "Hf": 0.75, "Yb": 0.11}, "threshold_shift_V": 1.368, "largest_force_left_eV_per_angstrom": 0.196, "dopants": {"Yb": {"effective_coordination_number": 4.93, "oxygen_bond_angstrom": 2.173, "share_of_its_oxygens_on_Si": 0.44, "share_of_its_oxygens_on_Hf": 0.59}}, "Si_O_Si_bridges": 40, "oxygens_on_one_Si": 16, "O_O_bonds": 0}, "structure_from_the_learned_potentials": {"cell_angstrom": [10.5, 10.5, 29.0], "elements": "O O Si Si O O O O O Si O O O Si Si Si O O Si O Si O O Si O Si O Si O O O O O O O Si Si O Si O Si Si Si O O O Si Si O Si O O O O Si O O Si O O O O O O Si O O O O O Si O Hf O O O O Hf Hf Hf O O O O O Hf O Hf O Hf O O O O Hf Hf O O Hf O O O Hf Hf Hf O O O O Hf O O Hf O O Hf Hf O O O O O O O O Hf O Hf O O O O Hf O O O Hf Hf O Hf O O Hf O O O Yb O O O O Yb Yb O O O Yb Yb Yb Yb O Yb O O", "tags": "01011100010100111110101100111011011000000010000101000001101110110101001122121222111121212111222212121112122211222112112212211112111212212221121211111111111111111111", "positions_angstrom": [[4.548, 9.423, 6.336], [9.854, 3.57, 9.361], [1.286, 8.733, 8.945], [0.644, 2.642, 9.743], [4.118, 1.738, 13.752], [3.977, 9.044, 11.326], [8.358, 1.677, 8.506], [8.595, 7.397, 7.8], [8.01, 4.345, 7.612], [4.969, 5.85, 10.202], [7.079, 8.586, 5.847], [0.343, 1.855, 11.111], [4.397, 6.359, 8.723], [4.321, 5.8, 7.227], [5.379, 8.486, 11.891], [2.748, 10.032, 11.21], [8.882, 8.775, 9.896], [9.938, 8.868, 14.882], [1.048, 5.933, 13.504], [0.946, 1.65, 8.488], [9.331, 7.315, 9.263], [2.76, 8.645, 8.258], [5.889, 1.203, 9.703], [4.264, 2.983, 12.694], [8.089, 6.135, 5.62], [7.242, 4.876, 6.267], [6.645, 9.342, 11.349], [4.373, 1.762, 9.833], [2.138, 10.414, 12.657], [6.336, 0.711, 5.364], [5.502, 7.056, 11.166], [3.636, 5.313, 10.977], [6.229, 2.314, 7.404], [10.027, 5.676, 13.863], [1.462, 7.562, 13.577], [0.662, 1.818, 6.878], [0.393, 9.435, 6.271], [3.767, 2.085, 8.338], [6.037, 2.273, 5.806], [2.039, 2.406, 6.302], [8.977, 3.139, 8.075], [6.831, 1.205, 8.404], [9.507, 1.649, 12.083], [0.237, 0.528, 5.972], [6.647, 10.227, 7.783], [4.456, 2.57, 5.665], [3.451, 2.866, 6.921], [8.247, 9.273, 11.284], [1.895, 8.942, 5.829], [2.326, 4.492, 11.322], [9.952, 2.892, 6.793], [6.951, 3.549, 5.295], [3.434, 4.455, 7.203], [9.718, 8.455, 5.677], [8.378, 7.651, 6.212], [4.615, 2.705, 11.14], [1.877, 3.649, 10.018], [3.227, 8.516, 6.684], [8.836, 0.263, 11.54], [2.641, 3.377, 12.542], [3.204, 0.78, 10.34], [3.613, 6.975, 6.356], [5.156, 4.087, 13.4], [6.151, 4.788, 10.175], [6.135, 9.835, 6.286], [8.856, 6.15, 10.219], [0.512, 7.299, 9.122], [7.259, 7.951, 15.682], [0.296, 9.447, 7.884], [5.799, 5.492, 6.661], [2.371, 6.98, 18.676], [1.452, 9.344, 10.459], [1.25, 0.157, 22.176], [5.084, 8.911, 21.696], [3.304, 5.651, 18.845], [10.381, 0.16, 23.648], [7.174, 5.901, 13.213], [9.087, 1.906, 23.276], [1.249, 7.157, 22.174], [9.087, 8.905, 23.278], [4.006, 0.335, 18.912], [8.581, 2.929, 12.065], [1.193, 1.801, 18.1], [6.329, 0.106, 20.01], [5.13, 7.16, 23.654], [5.036, 8.991, 19.544], [7.941, 0.156, 23.704], [10.061, 5.575, 19.57], [2.362, 1.907, 21.892], [5.15, 5.208, 19.615], [1.153, 6.981, 19.831], [6.456, 1.998, 17.928], [10.382, 7.159, 23.649], [7.941, 3.657, 23.703], [3.834, 8.905, 23.28], [6.498, 7.157, 22.181], [3.949, 3.354, 19.357], [10.334, 5.412, 21.691], [10.161, 10.19, 16.274], [7.61, 1.907, 21.892], [1.422, 0.505, 15.615], [6.355, 3.564, 15.811], [6.08, 5.305, 14.748], [1.249, 3.657, 22.175], [2.597, 0.202, 17.387], [7.941, 7.156, 23.705], [5.13, 0.158, 23.653], [7.61, 5.408, 21.891], [3.43, 2.064, 16.78], [5.268, 1.888, 19.562], [7.612, 8.906, 21.892], [5.13, 3.658, 23.655], [3.834, 5.406, 23.281], [9.069, 7.331, 19.646], [0.898, 9.54, 17.802], [3.834, 1.905, 23.281], [5.499, 8.773, 15.493], [8.96, 0.346, 19.349], [10.335, 8.911, 21.692], [5.084, 5.411, 21.697], [0.903, 0.13, 20.158], [10.381, 3.658, 23.647], [2.689, 3.658, 23.703], [4.762, 6.693, 15.491], [10.268, 1.122, 13.456], [10.313, 1.928, 19.54], [0.922, 3.855, 19.866], [6.499, 0.156, 22.181], [5.882, 7.132, 20.024], [6.327, 3.629, 20.149], [1.205, 5.429, 11.949], [2.689, 0.156, 23.703], [10.114, 9.176, 19.434], [10.334, 1.912, 21.69], [2.363, 8.907, 21.888], [8.912, 9.05, 17.615], [9.086, 5.406, 23.277], [6.498, 3.657, 22.181], [5.083, 1.912, 21.697], [7.734, 3.989, 17.348], [7.806, 5.521, 15.868], [2.688, 7.156, 23.702], [7.437, 0.147, 17.794], [2.362, 5.407, 21.89], [1.686, 6.75, 17.252], [5.354, 8.609, 13.508], [0.262, 9.289, 13.006], [8.937, 3.203, 18.858], [8.9, 8.363, 12.463], [8.775, 1.04, 16.6], [9.234, 5.454, 17.824], [8.62, 7.099, 14.259], [2.378, 3.564, 18.098], [6.23, 0.101, 15.96], [3.276, 8.278, 18.925], [6.457, 5.304, 18.106], [2.663, 7.172, 15.439], [5.201, 1.877, 15.672], [7.754, 7.153, 17.645], [1.847, 1.604, 13.865], [3.57, 9.282, 16.183], [7.828, 4.842, 11.431], [2.095, 5.315, 14.579], [6.198, 8.87, 17.92]]}, "structure_after_r2SCAN": {"cell_angstrom": [10.5, 10.5, 29.0], "elements": "O O Si Si O O O O O Si O O O Si Si Si O O Si O Si O O Si O Si O Si O O O O O O O Si Si O Si O Si Si Si O O O Si Si O Si O O O O Si O O Si O O O O O O Si O O O O O Si O Hf O O O O Hf Hf Hf O O O O O Hf O Hf O Hf O O O O Hf Hf O O Hf O O O Hf Hf Hf O O O O Hf O O Hf O O Hf Hf O O O O O O O O Hf O Hf O O O O Hf O O O Hf Hf O Hf O O Hf O O O Yb O O O O Yb Yb O O O Yb Yb Yb Yb O Yb O O", "tags": "01011100010100111110101100111011011000000010000101000001101110110101001122121222111121212111222212121112122211222112112212211112111212212221121211111111111111111111", "positions_angstrom": [[4.548, 9.423, 6.336], [9.849, 3.58, 9.358], [1.286, 8.733, 8.945], [0.652, 2.667, 9.727], [4.086, 1.751, 13.616], [3.944, 9.099, 11.258], [8.358, 1.677, 8.506], [8.595, 7.397, 7.8], [8.01, 4.345, 7.612], [4.953, 5.895, 10.201], [7.079, 8.586, 5.847], [0.34, 1.912, 11.116], [4.397, 6.359, 8.723], [4.321, 5.8, 7.227], [5.353, 8.567, 11.823], [2.707, 10.083, 11.201], [8.87, 8.799, 9.848], [9.796, 8.981, 14.778], [0.97, 5.978, 13.427], [0.946, 1.65, 8.488], [9.334, 7.328, 9.25], [2.76, 8.645, 8.258], [5.88, 1.207, 9.702], [4.215, 3.031, 12.612], [8.089, 6.135, 5.62], [7.242, 4.876, 6.267], [6.632, 9.426, 11.297], [4.371, 1.789, 9.822], [2.077, 10.439, 12.647], [6.336, 0.711, 5.364], [5.486, 7.13, 11.119], [3.608, 5.393, 10.989], [6.229, 2.314, 7.404], [9.973, 5.638, 13.831], [1.292, 7.626, 13.471], [0.662, 1.818, 6.878], [0.393, 9.435, 6.271], [3.767, 2.085, 8.338], [6.037, 2.273, 5.806], [2.039, 2.406, 6.302], [8.977, 3.139, 8.075], [6.831, 1.205, 8.404], [9.488, 1.683, 12.061], [0.237, 0.528, 5.972], [6.647, 10.227, 7.783], [4.456, 2.57, 5.665], [3.451, 2.866, 6.921], [8.228, 9.275, 11.233], [1.895, 8.942, 5.829], [2.29, 4.556, 11.269], [9.952, 2.892, 6.793], [6.951, 3.549, 5.295], [3.434, 4.455, 7.203], [9.718, 8.455, 5.677], [8.378, 7.651, 6.212], [4.612, 2.801, 11.072], [1.876, 3.696, 9.966], [3.227, 8.516, 6.684], [8.93, 0.215, 11.569], [2.596, 3.428, 12.48], [3.18, 0.864, 10.388], [3.613, 6.975, 6.356], [5.059, 4.132, 13.38], [6.134, 4.833, 10.183], [6.135, 9.835, 6.286], [8.851, 6.17, 10.208], [0.512, 7.299, 9.122], [7.193, 8.077, 15.527], [0.296, 9.447, 7.884], [5.799, 5.492, 6.661], [2.191, 7.097, 18.498], [1.425, 9.396, 10.434], [1.054, 0.262, 21.939], [4.889, 9.016, 21.46], [3.152, 5.778, 18.631], [10.186, 0.266, 23.412], [7.107, 5.956, 13.138], [8.892, 2.012, 23.039], [1.054, 7.262, 21.938], [8.892, 9.01, 23.042], [3.88, 0.461, 18.667], [8.489, 2.902, 12.008], [0.999, 1.932, 17.875], [6.161, 0.205, 19.784], [4.934, 7.265, 23.418], [4.864, 9.094, 19.32], [7.746, 0.262, 23.467], [9.84, 5.53, 19.343], [2.166, 2.012, 21.655], [4.99, 5.326, 19.386], [0.983, 7.06, 19.64], [6.358, 2.131, 17.788], [10.187, 7.265, 23.412], [7.746, 3.763, 23.466], [3.639, 9.011, 23.043], [6.303, 7.262, 21.944], [3.834, 3.468, 18.997], [10.139, 5.518, 21.454], [9.996, 10.338, 16.126], [7.414, 2.013, 21.655], [1.281, 0.516, 15.48], [6.184, 3.737, 15.764], [5.946, 5.435, 14.633], [1.054, 3.762, 21.938], [2.438, 0.266, 17.205], [7.746, 7.261, 23.468], [4.935, 0.264, 23.416], [7.415, 5.513, 21.654], [3.209, 2.147, 16.48], [5.108, 2.008, 19.354], [7.417, 9.012, 21.656], [4.935, 3.764, 23.418], [3.638, 5.512, 23.044], [8.932, 7.381, 19.385], [0.726, 9.655, 17.633], [3.639, 2.011, 23.044], [5.441, 8.891, 15.41], [8.808, 0.488, 19.205], [10.14, 9.017, 21.455], [4.888, 5.517, 21.46], [0.738, 0.258, 19.935], [10.186, 3.764, 23.41], [2.494, 3.763, 23.466], [4.678, 6.84, 15.413], [10.229, 1.226, 13.461], [10.148, 2.036, 19.336], [0.819, 3.935, 19.668], [6.304, 0.261, 21.944], [5.707, 7.252, 19.813], [6.121, 3.739, 19.947], [1.137, 5.469, 11.875], [2.494, 0.262, 23.466], [9.942, 9.272, 19.238], [10.139, 2.017, 21.453], [2.168, 9.013, 21.652], [8.738, 9.22, 17.464], [8.89, 5.512, 23.04], [6.303, 3.763, 21.944], [4.888, 2.018, 21.46], [7.641, 4.14, 17.174], [7.661, 5.639, 15.728], [2.493, 7.262, 23.465], [7.282, 0.282, 17.65], [2.166, 5.513, 21.653], [1.558, 6.92, 17.041], [5.291, 8.706, 13.434], [0.148, 9.397, 12.924], [8.832, 3.572, 18.913], [8.843, 8.323, 12.389], [8.671, 1.254, 16.554], [9.195, 5.568, 17.516], [8.587, 7.125, 14.194], [2.205, 3.682, 17.818], [6.151, 0.239, 15.833], [3.091, 8.409, 18.76], [6.413, 5.441, 17.998], [2.582, 7.352, 15.282], [5.1, 2.01, 15.538], [7.638, 7.27, 17.5], [1.836, 1.666, 13.825], [3.468, 9.405, 16.04], [7.825, 4.868, 11.405], [2.084, 5.435, 14.48], [6.038, 8.961, 17.713]]}, "run_times": ["melt and quench of 2 cells with the learned potential PET-MAD, 64 runs (164 atoms): 2,050 to 5,884 s each on 4 vCPUs (AMD EPYC, Intel Xeon).", "r²SCAN relaxation in VASP, 128 runs (164 atoms): 921 to 14,231 s each on 16 vCPUs (AMD EPYC, Intel Xeon).", "HSE06 single point in VASP, 4 runs (164 atoms): 1,206 to 1,840 s each on 16 vCPUs (AMD EPYC)."]}